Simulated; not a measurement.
{"property": "core-level binding energies and their shifts (XPS)", "surface": "hydroxylated monoclinic HfO₂(-111), with 2.3 terminal OH and 2.3 bridging OH per nm²", "species": "WCl6 (tungsten hexachloride), after a reaction on the surface. It is split into Cl5W (bonded to the surface's Hf and O) and Cl (bonded to the surface's Hf). Within the adsorbate 1 W–Cl bond opened. Within the slab 1 O–H bond opened and 1 O–H bond formed.", "structure_from": "r²SCAN+rVV10 in our DFT code relaxed it, after a search with a learned potential. That search was for the whole adsorbate and met this product on the way, so other products may lie lower, and the barrier to it wasn't calculated. In that functional it lies at -3.24 eV from the clean slab and the free adsorbate.", "series": ["Core levels of the products of the adsorption of compounds of W on hydroxylated monoclinic HfO₂(-111), with 2.3 terminal OH and 2.3 bridging OH per nm², changing the ligands", "Core levels of the products of the adsorption of WCl6 on hydroxylated crystalline oxides, changing the oxide", "Core levels of the products of the adsorption of WCl6 on the metals, nitrides and oxides that meet in selective deposition, changing the surface", "Core levels of the products of the adsorption of WCl6 on monoclinic HfO₂(-111), changing how the surface is ended"], "slab": "The slab was cut from the bulk crystal, with 3 trilayers, of which the lowest is held. Water was split on it, at places that were sought with the learned potential PET-MAD and ranked in r²SCAN+rVV10. Its back has the same ending, which is held too. Here its cell has 12 H, 78 O, 36 Hf, W and 6 Cl in all, on 1.31 nm², which makes 0.76 of the added species per nm². A terminal OH can lean over to bridge two Hf at almost no change of energy, so an adsorbate can move it. On the like face of ZrO₂ every OH is bridging.", "definition": "A binding energy is the energy that takes one electron out of that atom's core shell, with the other electrons relaxed and the nuclei held, as in the main line of an X-ray photoelectron spectrum (XPS). It counts from the clean face's vacuum level, with the substrate's own lines held where they are on the clean face, as spectra are aligned in practice. A measured spectrum counts from the sample's Fermi level, and so lies several eV lower, so it's the distances between the lines here, the substrate's included, that compare with one. A shift is this line less the other, so that a positive one is a higher binding energy. Its initial-state part is the change in the depth of the shell's Kohn–Sham level without a hole, and its final-state part is the rest, which is negative where the hole is better screened. Satellites, multiplets and vibrations are left out.", "method": "Plane-wave PAW DFT in VASP 6.6.1, in r²SCAN, HSE06 and PBEsol, all on that one structure, with a cutoff of 450 eV, real-space projectors, Gaussian smearing of 0.05 eV, the Γ point, and the Coulomb kernel cut off across the vacuum. The PAW files are H, O, Hf_sv_GW, W_sv_GW and Cl_GW. Each energy is the difference of two self-consistent total energies, with and without the hole (ΔSCF). The hole is spherical and has no spin, and the rest of the core is frozen. The runs have no spin. The electron leaves the slab. Our own classical correction turns the thin slab, with a hole in every cell, into a thick solid with one hole. It treats the hole as a charge in a layered dielectric (after Komsa and Pasquarello, Phys. Rev. Lett. 110, 095505, 2013), whose permittivity is the slab's own answer to a field in r²SCAN. With a hole the bands' fillings are held, with few or no empty bands, so VASP's warnings of too few bands and of their order are expected. The energy is minimised until a step gains under 3 meV, or for at most 16 steps (twice, if those still gain over 30), in PBEsol from the ground state's orbitals, and then in each other functional from the last one's. That aims at the state which grows out of the ground state, though where the hole pulls an empty level down, electrons can drift into it. Charges are Bader's, from critic2, and count the hole's own. They're only a rough guide to a shift, since a hole makes its atom's basin swell, and the border between two atoms of one element moves easily. So a species' gain of Bader electrons overstates what the hole draws from the slab, most of all where its atom is bonded to the surface. A bond here is a distance within about 0.4 Å of the sum of two covalent radii.", "scale": "The calculation gives only differences, so each functional is made to match one measured line of each element, which no shift depends on: W 4f7/2 at 31.4 eV from the Fermi level in tungsten (as given by the X-Ray Data Booklet), with HSE06 made to match r²SCAN on a smaller cell of it; Cl 2p3/2 at 207.39 eV in HCl gas (as given by Beach, 1985); Hf 4f7/2 at 14.2 eV from the Fermi level in hafnium (as given by the X-Ray Data Booklet), with HSE06 made to match r²SCAN on HfCl4 gas instead; O 1s at 539.9 eV in H2O gas (as given by Ozaki et al., 2016). ", "known_errors": "Our lab check was on OH, water and small molecules on oxides, half of them on TiO₂. r²SCAN missed 14 measured shifts between two lines of one element in one sample by 0.30 eV on average, or 11% of their mean size (HSE06 by 0.31 eV and PBEsol by 0.29 eV), and by 1.1 at most, and had the right sign in 14 of the 14 of 0.2 eV or more. It missed 4 distances between lines of unlike elements by 0.34 eV on average, or 0.16% (HSE06 by 0.26 eV and PBEsol by 0.53 eV), and by 0.5 at most. That met our own marks. It had no case like this one, with such a species on this sort of substrate, so these values' errors may be larger. A transition metal's own line in a compound is less sure: r²SCAN missed 6 measured shifts of Ti, Cr, Fe and Co between gases by 0.45 eV on average, or 18% (HSE06 by 0.30 eV). The scale of W and Hf is set in a metallic crystal, and carries over to other materials less well. On such scales r²SCAN's binding energies of gases were off from measurements by -0.1 to +0.1 eV for Sn, -1.2 to -0.3 eV for Ti, -1.1 to -0.3 eV for Cr, +0.3 to +0.4 eV for Fe and +0.2 to +0.9 eV for Co (at most 0.3%), and no other element was tested. A distance between such a line and another element's has that error too, and shifts between like compounds should be surer. On the molecules by which we chose the PAW files, r²SCAN's shifts differed on average from those of all-electron PySCF, whose whole core relaxes, by 0.07 eV for W (1%; 4 molecules; 0.03 eV in the final-state part alone), 0.09 eV for Cl (3%; 7 molecules; 0.03 eV in the final-state part alone), 0.04 eV for Hf (2%; 3 molecules; 0.25 eV in the final-state part alone) and 0.03 eV for O (2%; 8 molecules; 0.05 eV in the final-state part alone). In tests on a few insulators and semiconductors, a line moved by 0.03 eV on average and 0.16 at most with the holes twice as far apart, at the same coverage (21 holes, in PBEsol); by 0.03 eV on average and 0.10 at most with a thicker slab (9 holes, in PBEsol); by 0.01 eV on average and 0.08 at most with a finer k-mesh (15 holes, in PBEsol); by 0.03 eV on average and 0.13 at most with a cutoff of 600 eV and exact projectors (9 holes, in r²SCAN). Between our thin slabs of one compound, the distance of the substrate's own lines from each other varies by up to about 0.4 eV (0.7 in SrTiO₃). No shift of a surface species from a free molecule was checked against measurements, and such a one also has the error of the face's vacuum level. The lines are for this coverage, and include the field of the species in the other cells. In three PBEsol tests outside metals, a quarter of the coverage moved a line by 0.14 to 0.37 eV, or 14 to 27% of the species' change to the vacuum level. A line also depends on its structure: bonds 0.02 Å shorter moved one molecule's Hf 4f by 0.22 eV.", "substrate": {"about": "Its own lines are of a hole on one atom near the clean slab's middle, which is only 5 Å under its outermost atoms, moved by their initial-state shifts to the mean of that element's atoms there.", "binding_energy_eV": {"Hf 4f7/2": {"r²SCAN": 21.33, "HSE06": 21.31, "PBEsol": 20.97}, "O 1s": {"r²SCAN": 535.2, "HSE06": 535.2, "PBEsol": 535.35}}, "standard_deviation_of_those_atoms'_levels_in_r²SCAN_eV": {"Hf": 0.05, "O": 0.21}, "electronic_permittivity_in_the_slab's_middle_in_r²SCAN": 4.5, "change_of_the_vacuum_level_from_the_clean_face's_in_r²SCAN_eV": 0.62}, "lines": [{"line": "W 4f7/2", "atom": "W1", "which_is": "W in Cl5W, bonded to 5 Cl, and to O of the surface", "atoms_like_it_with_itself": 1, "bond_lengths_ang": {"Cl": [2.24, 2.28, 2.32, 2.38, 2.5], "surface O": [1.76]}, "height_over_the_clean_face's_outermost_heavy_atom_ang": 1.9, "doubt": "Its energy was slow to settle, probably as electrons drifted into a level that the hole pulls down. So every functional's value may include some or all of that transfer, and a measured line may be split, or lie higher. The functionals differ by over 1 eV, which is far more than usual.", "binding_energy_eV": {"r²SCAN": 41.03, "HSE06": 41.55, "PBEsol": 40.54}, "shifts": [{"from": "free WCl6's W bonded to 6 Cl", "eV": {"r²SCAN": -2.13, "HSE06": -2.0, "PBEsol": -2.09}, "initial-state_part_in_r²SCAN_eV": -0.82, "final-state_part_in_r²SCAN_eV": -1.31}], "in_r²SCAN": {"bader_charge_without_and_with_the_hole_e": [2.61, 2.24], "species'_gain_of_bader_electrons_with_the_hole": 0.49, "correction_for_the_hole's_images_already_included_eV": 2.72}}, {"line": "Cl 2p3/2", "atom": "Cl2", "which_is": "Cl, bonded to Hf of the surface", "atoms_like_it_with_itself": 1, "bond_lengths_ang": {"surface Hf": [2.47]}, "height_over_the_clean_face's_outermost_heavy_atom_ang": 0.9, "binding_energy_eV": {"r²SCAN": 202.74, "HSE06": 202.73, "PBEsol": 202.82}, "shifts": [{"from": "free WCl6's Cl bonded to W", "eV": {"r²SCAN": -2.95, "HSE06": -3.0, "PBEsol": -2.87}, "initial-state_part_in_r²SCAN_eV": -2.41, "final-state_part_in_r²SCAN_eV": -0.54}], "in_r²SCAN": {"bader_charge_without_and_with_the_hole_e": [-0.69, 0.04], "species'_gain_of_bader_electrons_with_the_hole": 0.2, "correction_for_the_hole's_images_already_included_eV": 2.63}}, {"line": "Cl 2p3/2", "atom": "Cl3", "which_is": "Cl in Cl5W, bonded to W, and to Hf of the surface", "atoms_like_it_with_itself": 1, "bond_lengths_ang": {"W": [2.5], "surface Hf": [2.78]}, "height_over_the_clean_face's_outermost_heavy_atom_ang": 1.0, "binding_energy_eV": {"r²SCAN": 204.05, "HSE06": 204.11, "PBEsol": 204.04}, "shifts": [{"from": "free WCl6's Cl bonded to W", "eV": {"r²SCAN": -1.64, "HSE06": -1.63, "PBEsol": -1.64}, "initial-state_part_in_r²SCAN_eV": -0.84, "final-state_part_in_r²SCAN_eV": -0.8}], "in_r²SCAN": {"bader_charge_without_and_with_the_hole_e": [-0.59, 0.03], "species'_gain_of_bader_electrons_with_the_hole": 0.15, "correction_for_the_hole's_images_already_included_eV": 2.74}}, {"line": "Cl 2p3/2", "atom": "Cl4", "which_is": "Cl in Cl5W, bonded to W", "atoms_like_it_with_itself": 2, "bond_lengths_ang": {"W": [2.32]}, "height_over_the_clean_face's_outermost_heavy_atom_ang": 3.9, "doubt": "Its energy was slow to settle, probably as electrons drifted into a level that the hole pulls down. So every functional's value may include some or all of that transfer, and a measured line may be split, or lie higher. ", "binding_energy_eV": {"r²SCAN": 203.78, "HSE06": 203.9, "PBEsol": 203.78}, "shifts": [{"from": "free WCl6's Cl bonded to W", "eV": {"r²SCAN": -1.91, "HSE06": -1.83, "PBEsol": -1.9}, "initial-state_part_in_r²SCAN_eV": -1.04, "final-state_part_in_r²SCAN_eV": -0.87}], "in_r²SCAN": {"bader_charge_without_and_with_the_hole_e": [-0.49, 0.1], "species'_gain_of_bader_electrons_with_the_hole": 0.28, "range_of_the_like_atoms'_initial-state_shifts_from_this_one_eV": [0.0, 0.29], "correction_for_the_hole's_images_already_included_eV": 2.96}}, {"line": "Cl 2p3/2", "atom": "Cl5", "which_is": "Cl in Cl5W, bonded to W", "atoms_like_it_with_itself": 2, "bond_lengths_ang": {"W": [2.28]}, "height_over_the_clean_face's_outermost_heavy_atom_ang": 2.0, "doubt": "Its energy was slow to settle, probably as electrons drifted into a level that the hole pulls down. So every functional's value may include some or all of that transfer, and a measured line may be split, or lie higher. ", "binding_energy_eV": {"r²SCAN": 204.38, "HSE06": 204.5, "PBEsol": 204.34}, "shifts": [{"from": "free WCl6's Cl bonded to W", "eV": {"r²SCAN": -1.31, "HSE06": -1.24, "PBEsol": -1.34}, "initial-state_part_in_r²SCAN_eV": -0.36, "final-state_part_in_r²SCAN_eV": -0.95}], "in_r²SCAN": {"bader_charge_without_and_with_the_hole_e": [-0.42, 0.11], "species'_gain_of_bader_electrons_with_the_hole": 0.2, "range_of_the_like_atoms'_initial-state_shifts_from_this_one_eV": [0.0, 0.35], "correction_for_the_hole's_images_already_included_eV": 2.83}}, {"line": "Hf 4f7/2", "atom": "Hf6", "which_is": "surface Hf bonded to 6 O, and to Cl of the species", "atoms_like_it_with_itself": 2, "bond_lengths_ang": {"O": [2.1, 2.13, 2.16, 2.18, 2.19, 2.21], "species Cl": [2.47]}, "height_over_the_clean_face's_outermost_heavy_atom_ang": -1.5, "binding_energy_eV": {"r²SCAN": 21.39, "HSE06": 21.38, "PBEsol": 21.03}, "shifts": [{"from": "the substrate's own line", "eV": {"r²SCAN": 0.07, "HSE06": 0.07, "PBEsol": 0.05}, "initial-state_part_in_r²SCAN_eV": 0.02, "final-state_part_in_r²SCAN_eV": 0.05}], "in_r²SCAN": {"bader_charge_without_and_with_the_hole_e": [2.65, 2.77], "range_of_the_like_atoms'_initial-state_shifts_from_this_one_eV": [0.0, 0.19], "correction_for_the_hole's_images_already_included_eV": 2.48}}, {"line": "O 1s", "atom": "O7", "which_is": "surface O bonded to Hf, and to W of the species", "atoms_like_it_with_itself": 1, "bond_lengths_ang": {"Hf": [2.17], "species W": [1.76]}, "height_over_the_clean_face's_outermost_heavy_atom_ang": 0.2, "doubt": "Its energy was slow to settle, probably as electrons drifted into a level that the hole pulls down. So every functional's value may include some or all of that transfer, and a measured line may be split, or lie higher. ", "binding_energy_eV": {"r²SCAN": 536.59, "HSE06": 536.7, "PBEsol": 536.62}, "shifts": [{"from": "the substrate's own line", "eV": {"r²SCAN": 1.39, "HSE06": 1.5, "PBEsol": 1.27}, "initial-state_part_in_r²SCAN_eV": 1.82, "final-state_part_in_r²SCAN_eV": -0.43}], "in_r²SCAN": {"bader_charge_without_and_with_the_hole_e": [-0.98, -0.67], "correction_for_the_hole's_images_already_included_eV": 2.78}}, {"line": "O 1s", "atom": "O8", "which_is": "surface O bonded to H and 3 Hf", "atoms_like_it_with_itself": 1, "bond_lengths_ang": {"H": [0.97], "Hf": [2.26, 2.34, 2.35]}, "hydrogen_bonds": ["donated to Cl, 2.26 Å from the H"], "height_over_the_clean_face's_outermost_heavy_atom_ang": -1.2, "binding_energy_eV": {"r²SCAN": 536.98, "HSE06": 537.0, "PBEsol": 536.93}, "shifts": [{"from": "the substrate's own line", "eV": {"r²SCAN": 1.77, "HSE06": 1.8, "PBEsol": 1.59}, "initial-state_part_in_r²SCAN_eV": 1.07, "final-state_part_in_r²SCAN_eV": 0.7}], "in_r²SCAN": {"bader_charge_without_and_with_the_hole_e": [-1.36, -0.89], "correction_for_the_hole's_images_already_included_eV": 2.55}}], "agreement_of_the_functionals": {"shifts_whose_sign_they_agree_on": 7, "shifts_whose_sign_they_disagree_on": 0, "other_shifts_within_0.1_eV_of_zero_in_one_or_more": 1, "their_mean_span": "0.12 eV, or 7% of the shifts' mean size"}, "clean_face's_top_atoms'_binding_energies_in_r²SCAN_eV": ["O bonded to H and Hf, 0.0 Å deep: 535.96", "Hf bonded to 7 O, 1.9 Å deep: 21.28", "Hf bonded to 7 O, 2.2 Å deep: 21.59", "O bonded to H and 2 Hf, 0.6 Å deep: 536.22", "O bonded to 3 Hf, 1.3 Å deep: 534.75", "O bonded to 3 Hf, 1.2 Å deep: 535.15", "Hf bonded to 6 O, 1.9 Å deep: 21.52", "O bonded to 4 Hf, 2.8 Å deep: 535.51", "O bonded to 3 Hf, 2.0 Å deep: 534.75", "O bonded to 3 Hf, 1.7 Å deep: 535.11", "O bonded to 3 Hf, 3.2 Å deep: 535.19"], "structure": {"about": "In Å, with z along the outward normal. The atoms with lines are numbered, and the rest of the species and the slab's nearest atoms follow.", "cell_ang": [[11.87, 0.0, 0.0], [-4.945, 11.033, 0.0], [0.0, 0.0, 25.0]], "atoms": ["W1 0.00 0.00 0.00", "Cl2 -4.26 -2.48 -0.99", "Cl3 1.90 1.41 -0.83", "Cl4 0.94 0.53 2.05", "Cl5 -1.30 1.87 0.11", "Hf6 -3.57 -2.32 -3.36", "O7 -0.37 -0.23 -1.71", "O8 1.82 -0.68 -3.07", "Cl -1.55 -1.36 0.86", "Cl 1.55 -1.80 -0.13", "H 1.91 -0.77 -2.10", "O -2.24 -0.74 -3.70", "O -2.49 -3.23 -4.95", "O -5.31 -2.29 -4.63", "Hf -0.33 -0.21 -3.88", "O -4.44 -4.32 -3.36", "O -1.71 -3.14 -2.52", "O -4.61 -0.39 -3.10", "Hf 2.29 -2.76 -3.82", "Hf 2.78 1.43 -3.46", "O 0.24 -2.15 -4.49", "H -6.10 -4.36 -1.26", "O 0.98 1.32 -4.62", "H -1.74 -3.40 -1.60", "O 3.67 0.35 -4.96", "O 4.24 -2.10 -3.59", "O -1.35 1.63 -3.65", "O 1.68 3.27 -3.10", "O 4.46 0.56 -2.50", "H 4.97 1.26 -2.03", "Hf -6.49 -3.92 -3.80", "O -6.80 -4.53 -1.91", "Hf -0.79 -4.16 -4.09", "Hf -3.39 1.09 -3.79"]}, "run_times": ["the ground state of a slab in VASP, in PBEsol and then r²SCAN and then HSE06, with its answer to a field (133 atoms): 3,914 s on 16 vCPUs (Intel Xeon).", "a core hole of a slab in VASP, in PBEsol and then r²SCAN and then HSE06, 8 runs (133 atoms): 2,353 to 3,919 s each on 16 vCPUs (AMD EPYC, Intel Xeon)."]}